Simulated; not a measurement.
{"formula": "La5Sb4S", "space_group": "I4/m", "property": "plasma frequency and Fermi velocity", "method": {"name": "r²SCAN+rVV10", "program": "The DFT code and BoltzTraP2 26.3.1", "known_error": "In our tests on 28 metals, its plasma frequencies missed the measured ones by 13% in the median and were mostly too high, most of all in the magnets Fe and FeSn, at 1.7 and 2.6 times the measured."}, "notes": ["BoltzTraP2 interpolated the bands from 282 irreducible k-points. The sums over the Fermi surface are at 300 K, without spin–orbit coupling. The plasma frequency is Drude's, unscreened. All electrons are taken to have one mean free path λ, which isn't calculated. Correlations that make electrons heavier are left out."], "values": {"plasma_frequency_eV": 2.7, "rms_fermi_velocity_1e5_m_per_s": 6.01, "resistivity_times_mean_free_path_1e-16_ohm_m2": 41.0, "lowest_plasma_frequency_eV": 2.63, "highest_plasma_frequency_eV": 2.82, "resistivity_times_mean_free_path_along_best_axis_1e-16_ohm_m2": 37.6, "resistivity_times_mean_free_path_along_worst_axis_1e-16_ohm_m2": 43.0}, "structure": {"cell": {"a": 10.122, "c": 6.43}, "sites": [["La", "2a", 0, 0, 0], ["La", "8h", 0.2097, 0.4022, 0], ["Sb", "8h", 0.0961, 0.6995, 0], ["S", "2b", 0, 0, 0.5]], "relaxed_in": "r²SCAN+rVV10", "starting_structure": "a calculated one from the Alexandria database"}, "ground_state": {"method": "r²SCAN+rVV10", "program": "dft", "energy_above_hull_meV_per_atom": 22, "magnetic_order": "none"}, "notes_on_the_results": {"notes": ["The plasma frequency is 2.63 eV in the ab plane and 2.82 along c, with a root mean square of 2.70. On their own k-mesh, these sums have 0.25 states per eV and atom at the Fermi level.", "The resistivity times λ is 43.0 × 10⁻¹⁶ Ω m² in the ab plane and 37.6 along c, with a harmonic mean of 41.0."]}, "run_times": {"this_property": ["r²SCAN+rVV10 single point with band energies, 5 runs (10 atoms, 160 k-points): from 13 s (bands at 42 k-points) to 43 s (bands at 320 k-points) on 16 vCPUs, summing to 2.1 min.", "BoltzTraP2, band interpolation and Boltzmann transport, 3 runs (10 atoms, 5 bands): from 3 s (42 irreducible k-points) to 3 s (282 irreducible k-points) on 4 vCPUs (Intel Xeon), summing to 9 s.", "Together these used 35 vCPU-minutes."]}}